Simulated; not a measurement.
{"formula": "CuSc6S4", "space_group": "Cmcm", "property": "orbital make-up of the electronic states", "method": {"name": "r²SCAN, with Löwdin's projections of the states", "program": "our DFT code", "known_error": "In our tests on 61 crystals, our DFT code and VASP agreed within 0.05 eV on a centre and 1 point on a share nine times in ten, but another choice of orbitals often changes a share by 10 to 60% of itself, and typically moves a centre by 0.1 eV, or by 0.3 for an early metal's d and 0.7 for a metal's p."}, "notes": ["Our DFT code projects the states on free atoms' orbitals, made orthogonal by Löwdin's method, and our own script averages over energy, so counts and shares are approximate.", "A shell's centre is the mean energy of the middle 80% of its filled states, over all its element's atoms, and its marks are the means around their 10% and 90% points. Its count includes its share of the bonds, so a formally empty shell has one too.", "Energies are from the Fermi level, and states are counted down to −12 eV, or −17 for Sc 3d and S 3p. A shell may have gaps between its marks, so its centre is a mean and needn't be a level. Weight in a distant band can pull a mark far out, and the centre too.", "Densities of states are of both spins, and are converged to about 5%, except beside narrow peaks and in dips. Those at the Fermi level are averaged over about 0.1 eV, so beside a steep edge they take in its tail.", "The rest of the states lies in shells that aren't named, such as most elements' outer s, or in no orbital, as between the atoms. Most metals' empty p shells aren't projected on, so their neighbours' counts and shares take in part of that weight.", "The d shell of Sc is wide enough to take in part of the neighbours' states, so its weight in the filled states and at the Fermi level can be too high."], "structure": {"cell": {"a": 3.641, "b": 11.992, "c": 18.711}, "sites": [["Cu", "4c", 0, 0.1625, 0.25], ["Sc", "4a", 0, 0, 0], ["Sc", "4c", 0, 0.8289, 0.25], ["Sc", "8f", 0, 0.2741, 0.0885], ["Sc", "8f", 0, 0.4486, 0.6653], ["S", "8f", 0, 0.0872, 0.6248], ["S", "8f", 0, 0.3602, 0.5403]], "relaxed_in": "r²SCAN", "starting_structure": "a calculated one from the Alexandria database"}, "values": {"filled_shells": {"Cu 3d": {"electrons_per_atom": 9.7, "centre_eV": -3.24, "lower_mark_eV": -3.4, "upper_mark_eV": -3.1}, "Sc 3d": {"electrons_per_atom": 2.0, "centre_eV": -2.7, "lower_mark_eV": -8.2, "upper_mark_eV": -0.3}, "S 3p": {"electrons_per_atom": 4.7, "centre_eV": -5.56, "lower_mark_eV": -6.9, "upper_mark_eV": -4.4}}, "states_at_the_fermi_level_per_eV_per_atom": 0.52, "mean_states_per_eV_per_atom_in_ranges_from_the_fermi_level": {"−1.5 to 0 eV": 0.53, "−0.3 to 0 eV": 0.49, "0 to 0.3 eV": 0.66, "0 to 1.5 eV": 0.8}, "shares_at_the_fermi_level_percent": {"Sc 3d": 82, "S 3p": 4, "Cu 3d": 2, "the rest": 12}, "states_at_the_fermi_level_per_eV_per_atom_of_its_element": {"Cu 3d": 0.13, "Sc 3d": 0.78, "S 3p": 0.057}}, "ground_state": {"method": "r²SCAN", "program": "our DFT code", "energy_above_hull_meV_per_atom": 0, "magnetic_order": "none"}, "notes_on_the_results": {"notes": ["Within 1.5 eV of the Fermi level the density of states, per eV and atom and averaged over about 0.1 eV, is highest (1.07) at the upper end of that range. Within 1.5 eV of the Fermi level it is lowest (0.22) at the lower end of that range."]}, "run_times": {"this_property": ["Our DFT code, r²SCAN single point with density of states (22 atoms, 300 k-points, 1,444-point k-mesh for the density of states): 3.0 min on 16 vCPUs (Intel Xeon)."]}}